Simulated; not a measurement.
{"formula": "Fe2NiIr5", "space_group": "I4/mmm", "property": "plasma frequency and Fermi velocity", "method": {"name": "r²SCAN", "program": "The DFT code and BoltzTraP2 26.3.1", "known_error": "In our tests on 28 metals, its plasma frequencies missed the measured ones by 13% in the median and were mostly too high, most of all in the magnets Fe and FeSn, at 1.7 and 2.6 times the measured."}, "notes": ["BoltzTraP2 interpolated the bands from 4212 irreducible k-points. The sums over the Fermi surface are at 300 K, without spin–orbit coupling. The plasma frequency is Drude's, unscreened. All electrons are taken to have one mean free path λ, which isn't calculated. Correlations that make electrons heavier are left out.", "These are the figures of the magnetic order that is given, and can change much with that order.", "The remaining notes are on the crystal's structure and ground state.", "r²SCAN puts the magnetic metals Cr, Fe and Co too low in energy beside many of their compounds, so one that has been made can seem unstable, most of all where that element is among its competing phases.", "r²SCAN can give a metal moments that are too large, or that the real one lacks, and can choose the wrong order."], "structure": {"cell": {"a": 5.381, "c": 7.392}, "sites": [["Fe", "4c", 0, 0.5, 0], ["Ni", "2a", 0, 0, 0], ["Ir", "2b", 0, 0, 0.5], ["Ir", "8f", 0.25, 0.25, 0.25]], "relaxed_in": "r²SCAN", "starting_structure": "a calculated one from the Alexandria database"}, "values": {"plasma_frequency_eV": 4.04, "rms_fermi_velocity_1e5_m_per_s": 3.21, "resistivity_times_mean_free_path_1e-16_ohm_m2": 11.1, "lowest_plasma_frequency_eV": 2.88, "highest_plasma_frequency_eV": 4.51, "resistivity_times_mean_free_path_along_best_axis_1e-16_ohm_m2": 9.14, "resistivity_times_mean_free_path_along_worst_axis_1e-16_ohm_m2": 19.1}, "ground_state": {"method": "r²SCAN", "program": "dft", "energy_above_hull_meV_per_atom": 42, "magnetic_order": "antiferromagnetic"}, "notes_on_the_results": {"notes": ["The plasma frequency is 4.51 eV in the ab plane and 2.88 along c, with a root mean square of 4.04. On their own k-mesh, these sums have 0.81 states per eV and atom at the Fermi level.", "The resistivity times λ is 9.14 × 10⁻¹⁶ Ω m² in the ab plane and 19.1 along c, with a harmonic mean of 11.1."]}, "run_times": {"this_property": ["r²SCAN single point with band energies, 28 runs (16 atoms, 400 k-points, spin-polarised): from 25 s (bands at 48 k-points) to 86 s (bands at 315 k-points) on 16 vCPUs (AMD EPYC), summing to 27 min.", "BoltzTraP2, band interpolation and Boltzmann transport, 5 runs (16 atoms): from 5 s (30 bands, 48 irreducible k-points) to 22 s (32 bands, 1,521 irreducible k-points) on 4 vCPUs, summing to 48 s.", "BoltzTraP2, band interpolation and Boltzmann transport (16 atoms, 32 bands, 4,212 irreducible k-points): 91 s on 32 vCPUs (AMD EPYC).", "Together these used 8.1 vCPU-hours."]}}